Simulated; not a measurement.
{"formula": "ScZrSi2", "space_group": "Amm2", "property": "plasma frequency and Fermi velocity", "method": {"name": "r²SCAN", "program": "The DFT code and BoltzTraP2 26.3.1", "known_error": "In our tests on 28 metals, its plasma frequencies missed the measured ones by 13% in the median and were mostly too high, most of all in the magnets Fe and FeSn, at 1.7 and 2.6 times the measured."}, "notes": ["BoltzTraP2 interpolated the bands from 1197 irreducible k-points. The sums over the Fermi surface are at 300 K, without spin–orbit coupling. The plasma frequency is Drude's, unscreened. All electrons are taken to have one mean free path λ, which isn't calculated. Correlations that make electrons heavier are left out."], "values": {"plasma_frequency_eV": 3.34, "rms_fermi_velocity_1e5_m_per_s": 4.52, "resistivity_times_mean_free_path_1e-16_ohm_m2": 20.3, "lowest_plasma_frequency_eV": 2.47, "highest_plasma_frequency_eV": 4.4, "resistivity_times_mean_free_path_along_best_axis_1e-16_ohm_m2": 11.6, "resistivity_times_mean_free_path_along_worst_axis_1e-16_ohm_m2": 35.0}, "structure": {"cell": {"a": 3.724, "b": 3.858, "c": 9.92}, "sites": [["Sc", "2a", 0, 0, 0], ["Zr", "2b", 0.5, 0, 0.2826], ["Si", "2a", 0, 0, 0.7237], ["Si", "2b", 0.5, 0, 0.5626]], "relaxed_in": "r²SCAN", "starting_structure": "a calculated one from the Open Quantum Materials Database"}, "ground_state": {"method": "r²SCAN", "program": "dft", "energy_above_hull_meV_per_atom": 11, "magnetic_order": "none"}, "notes_on_the_results": {"notes": ["The plasma frequency is 4.40 eV along a, 2.83 along c and 2.47 along b, with a root mean square of 3.34. On their own k-mesh, these sums have 0.37 states per eV and atom at the Fermi level.", "The resistivity times λ is 11.6 × 10⁻¹⁶ Ω m² along a, 29.8 along c and 35.0 along b, with a harmonic mean of 20.3."]}, "run_times": {"this_property": ["r²SCAN single point with band energies, 4 runs (4 atoms, 560 k-points): from 15 s (bands at 180 k-points) to 18 s (bands at 475 k-points) on 4 vCPUs (AMD EPYC), summing to 66 s.", "r²SCAN single point with band energies (4 atoms, 560 k-points, bands at 1,197 k-points): 9 s on 16 vCPUs (AMD EPYC).", "BoltzTraP2, band interpolation and Boltzmann transport, 3 runs (4 atoms, 3 bands): from 5 s (180 irreducible k-points) to 11 s (1,197 irreducible k-points) on 4 vCPUs (AMD EPYC), summing to 22 s.", "Together these used 8.3 vCPU-minutes."]}}